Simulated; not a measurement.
{"formula": "In5Bi", "space_group": "R32", "property": "electric field gradients and quadrupole couplings", "method": {"name": "r²SCAN", "program": "dft", "known_error": "In our tests on 74 crystals, 83 quadrupole couplings of various elements lay typically 10% from the measured ones, and within 25% four times in five, though small ones can be far off."}, "notes": ["The gradients are for atoms at rest. Vzz is the tensor's principal value of largest size. A coupling is the size of eQVzz/h, for the isotope's tabulated quadrupole moment Q (Stone, IAEA, INDC(NDS)-0833, 2021, and for Bi arXiv:2503.19488). A site's number counts its element's sites in the structure's order. The gradients are calculated with harder PAW data than usual, which can change the gradients at elements other than Bi by about a tenth.", "Spin–orbit coupling is left out, which can move the gradients at and beside In and Bi. In our tests it moved some heavy elements' by next to nothing, and Bi's in Bi₂Se₃ by over half."], "caution": "Some of these results are doubtful; see the notes after them.", "structure": {"cell": {"a": 5.799, "c": 17.171}, "sites": [["In", "6c", 0, 0, 0.1794], ["In", "9d", 0.3261, 0, 0], ["Bi", "3b", 0, 0, 0.5]], "relaxed_in": "r²SCAN", "starting_structure": "a calculated one, made by putting other elements into a structure from the Materials Project or the Crystallography Open Database and relaxing it with the learned potential PET-OMat"}, "values": {"sites": {"In1": {"Vzz_1e21_V_per_m2": 1.04, "asymmetry": 0.0, "isotope": "115In", "quadrupole_coupling_size_MHz": 19.4, "highest_NQR_line_MHz": 3.23}, "In2": {"Vzz_1e21_V_per_m2": 4.63, "asymmetry": 0.53, "isotope": "115In", "quadrupole_coupling_size_MHz": 86.4, "highest_NQR_line_MHz": 14.1}, "Bi": {"Vzz_1e21_V_per_m2": -24.4, "asymmetry": 0.0, "Vzz_axis": "along c", "isotope": "209Bi", "quadrupole_coupling_size_MHz": 249, "highest_NQR_line_MHz": 41.5}}}, "ground_state": {"method": "r²SCAN", "program": "dft", "energy_above_hull_meV_per_atom": 69, "magnetic_order": "none"}, "notes_on_the_results": {"notes": ["By Löwdin's projections, Bi's p orbital along the axis of Vzz holds 1.06 electrons, and the two across it 0.97 each on average. These counts move charge from anions to cations, so they compare only between sites with like neighbours, and to about 0.03 electron. In our tests an imbalance of under 0.2 electron followed the gradient poorly.", "At In1 and In2, a coarser mesh of k-points may change the gradient by up to a quarter, or by 0.04 × 10²¹ V/m² where it is small.", "The remaining notes are on the crystal's structure and ground state.", "Another structure of this formula, one from Alexandria in space group Cmmm, lies 11 meV per atom below the crystal."]}, "run_times": {"this_property": ["r²SCAN single point with electric field gradients (6 atoms, 14×14×14 k-mesh, 800 eV cutoff): 55 s on 16 vCPUs (AMD EPYC).", "r²SCAN single point with electric field gradients (6 atoms, 11×11×11 k-mesh, 800 eV cutoff): 99 s on 4 vCPUs (AMD EPYC).", "r²SCAN single point (6 atoms, 675 k-points): 21 s on 4 vCPUs (AMD EPYC).", "Together these used 23 vCPU-minutes."]}}